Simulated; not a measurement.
{"material": "amorphous Hf₉₂Al₈ oxide", "family": "amorphous high-κ oxides", "design": {"base": "Hf", "second": "Al", "second_percent": 8, "third": null, "third_percent": 0, "fourth": null, "fourth_percent": 0, "nitrogen": 0}, "nominal_atomic_percent": {"Al": 2.7, "Hf": 31.08, "O": 66.22}, "method": "One cell of this glass, which learned potentials quenched from the melt and DFT then relaxed. One cell's values scatter about the glass's. Springs kept the hot anions from pairing. So fast a quench leaves more disorder than a real glass has, and the composition may really crystallise or unmix. VASP then calculated the cells in r²SCAN+rVV10 at one k-point, without spin. A learned potential proposes how the ions follow a strain or a field, and directions in which it slides are pinned. That can leave one cell's modulus a fifth too high. The moduli are Voigt's averages, an upper bound. Neighbours are counted within 1.32 times the cation's usual distance to its three nearest anions, and their means are over the cations. The mean bond length averages each kind of bond's median. The formation energy is from the elements' crystals and molecules, with no correction. The electrons' responses are plain r²SCAN's. The spectrum is of independent electrons on a finer mesh, with the empty bands raised by HSE06's shift. Tauc's line is fitted where α is 30,000 to 200,000 per cm, and no gap is given where it ends well below the cells' lowest transitions. The index is at 633 nm, from ε∞ in a finite field, with that spectrum's dispersion.", "check_against_measurements": {"summary": "Against measurements on dense films and bulk glasses of oxides and oxynitrides, this method's mean error, and its root-mean-square error in a change, were: density 1% low and 5% (45 cases); Young's modulus 18% low and 21% (29 cases); index 1% high and 3% (34 cases); dielectric constant κ 3% low and 37% (76 cases); Tauc gap 13% low and 23% (31 cases, and 1 with no value). Over amorphous materials of all sorts, they were 1% high and 2% for 50 bond lengths, and 1% high and 13% for 53 coordination numbers. No formation energy or thermal conductivity was compared.", "properties": {"density": {"bar": "met", "least_change_taken_as_resolved": "12%"}, "Young's modulus": {"bar": "missed, with an error in a change of 21% (23% among films), against a bar of 11% and 64% for predicting no change", "least_change_taken_as_resolved": "26%"}, "refractive index": {"bar": "missed, with an error in a change of 4.1% among films, against a bar of 3.5% and 19% for predicting no change", "least_change_taken_as_resolved": "7%"}, "dielectric constant κ": {"bar": "missed, with an error in a change of 37% (45% among films), against a bar of 15% and 90% for predicting no change", "least_change_taken_as_resolved": "57%"}, "Tauc gap": {"bar": "missed, with an error in a change of 23%, against a bar of 9% and 39% for predicting no change", "least_change_taken_as_resolved": "26%"}, "mean bond length": {"bar": "missed, with an error in a change of 2.7% among films, against a bar of 2% and 22% for predicting no change", "least_change_taken_as_resolved": "4%"}, "mean coordination number": {"bar": "missed, with an error in a change of 13% (15% among films), against a bar of 10% and 69% for predicting no change", "least_change_taken_as_resolved": "17%"}}}, "atoms_in_the_cell": {"Al": 2, "Hf": 31, "O": 65}, "density_g_per_cm3": 8.975, "youngs_modulus_gpa": 140.438, "mean_coordination": 6.182, "mean_bond_length_angstrom": 2.085, "formation_energy_ev_per_atom": -3.691, "static_dielectric_constant": 18.828, "refractive_index": 2.056, "tauc_gap_ev": 5.582, "bulk_modulus_gpa": 118.098, "shear_modulus_gpa": 53.94, "electronic_dielectric_constant": 4.109, "hse06_gap_between_levels_at_gamma_ev": 5.646, "failures": [], "structure_from_the_learned_potential": {"cubic_cell_side_angstrom": 10.72, "positions_angstrom": {"Al": [[4.465, 2.17, 3.731], [1.92, 4.117, 10.374]], "Hf": [[8.092, 8.032, 6.26], [1.979, 6.076, 8.205], [9.706, 6.493, 9.809], [2.504, 10.52, 3.291], [8.153, 5.059, 4.554], [5.382, 0.119, 6.05], [10.701, 1.23, 9.269], [9.956, 4.891, 6.977], [5.996, 3.368, 6.429], [0.813, 9.157, 0.808], [10.409, 2.519, 4.281], [3.473, 9.984, 9.379], [3.478, 7.374, 1.6], [4.49, 7.628, 7.196], [7.736, 0.279, 8.331], [5.283, 4.834, 2.88], [0.644, 5.468, 2.516], [10.402, 10.038, 4.378], [8.345, 10.013, 1.06], [5.707, 8.453, 3.689], [7.843, 3.262, 9.125], [0.293, 8.86, 7.984], [7.572, 1.091, 3.678], [5.064, 4.798, 9.991], [8.235, 6.986, 1.972], [2.404, 1.389, 6.395], [2.656, 4.473, 5.447], [6.763, 7.859, 9.181], [1.52, 2.127, 1.624], [5.579, 1.785, 0.538], [8.629, 3.708, 1.432]], "O": [[5.617, 2.75, 2.435], [10.085, 4.288, 5.056], [1.914, 0.064, 1.229], [8.993, 4.905, 8.761], [8.659, 7.809, 8.333], [7.287, 5.21, 2.514], [1.343, 2.424, 10.342], [2.467, 8.098, 7.903], [7.441, 9.673, 9.948], [6.144, 4.738, 4.833], [9.569, 6.169, 3.326], [5.112, 9.091, 8.555], [1.535, 7.042, 1.608], [7.372, 7.425, 4.346], [8.38, 3.035, 3.451], [1.725, 5.586, 4.094], [10.624, 3.395, 2.393], [7.708, 6.8, 10.62], [2.967, 8.542, 0.068], [6.467, 7.201, 7.175], [9.255, 1.031, 4.99], [2.0, 4.211, 1.409], [5.978, 1.942, 4.853], [9.99, 8.886, 5.984], [3.863, 9.089, 2.733], [8.0, 3.844, 6.435], [3.232, 1.637, 2.528], [7.376, 1.013, 1.652], [3.817, 0.734, 4.725], [0.898, 9.184, 2.992], [8.797, 10.164, 3.108], [5.06, 6.671, 9.192], [10.109, 10.693, 0.335], [6.289, 10.324, 4.181], [0.773, 5.348, 9.793], [4.613, 5.731, 1.081], [7.183, 9.841, 6.745], [9.702, 10.313, 8.33], [3.866, 3.852, 3.913], [1.267, 4.605, 7.009], [4.485, 0.279, 10.671], [0.269, 8.079, 9.839], [3.134, 4.831, 9.318], [0.081, 6.72, 7.736], [6.076, 4.06, 8.365], [6.861, 8.529, 1.928], [9.558, 5.454, 0.935], [6.921, 3.879, 0.201], [4.267, 3.092, 10.68], [9.317, 2.721, 10.611], [0.596, 1.049, 3.155], [9.579, 8.301, 1.261], [9.006, 1.901, 8.211], [6.375, 1.471, 7.24], [1.568, 2.743, 5.028], [8.904, 6.241, 6.025], [0.986, 1.781, 7.659], [1.414, 10.295, 9.154], [4.64, 6.737, 3.338], [3.73, 0.228, 7.411], [4.792, 8.79, 5.596], [6.887, 1.524, 9.74], [3.866, 2.996, 6.441], [3.5, 5.932, 6.687], [1.47, 10.581, 5.274]]}}, "structure_relaxed_by_dft": {"cubic_cell_side_angstrom": 10.703, "positions_angstrom": {"Al": [[4.462, 2.164, 3.731], [1.919, 4.103, 10.354]], "Hf": [[8.078, 8.012, 6.235], [1.984, 6.074, 8.199], [9.686, 6.492, 9.815], [2.502, 10.506, 3.293], [8.153, 5.032, 4.548], [5.373, 0.121, 6.047], [10.667, 1.237, 9.265], [9.947, 4.9, 6.988], [5.966, 3.375, 6.414], [0.819, 9.127, 0.809], [10.395, 2.518, 4.268], [3.464, 9.965, 9.359], [3.467, 7.352, 1.602], [4.486, 7.617, 7.185], [7.723, 0.274, 8.312], [5.273, 4.825, 2.884], [0.624, 5.451, 2.488], [10.388, 10.023, 4.371], [8.335, 9.997, 1.055], [5.682, 8.456, 3.675], [7.827, 3.26, 9.061], [0.29, 8.85, 7.969], [7.562, 1.097, 3.671], [5.061, 4.796, 9.976], [8.202, 6.973, 1.976], [2.398, 1.392, 6.393], [2.638, 4.476, 5.435], [6.759, 7.849, 9.168], [1.522, 2.11, 1.622], [5.583, 1.78, 0.532], [8.592, 3.674, 1.41]], "O": [[5.623, 2.733, 2.439], [10.063, 4.264, 5.084], [1.917, 0.061, 1.229], [8.987, 4.902, 8.77], [8.652, 7.797, 8.323], [7.273, 5.188, 2.503], [1.346, 2.41, 10.328], [2.484, 8.097, 7.907], [7.441, 9.653, 9.934], [6.138, 4.742, 4.831], [9.544, 6.133, 3.328], [5.118, 9.085, 8.539], [1.519, 7.037, 1.601], [7.36, 7.437, 4.325], [8.37, 3.04, 3.453], [1.711, 5.575, 4.07], [10.6, 3.379, 2.388], [7.672, 6.772, 10.613], [2.972, 8.522, 0.07], [6.462, 7.191, 7.165], [9.234, 1.03, 4.972], [1.999, 4.2, 1.407], [5.974, 1.948, 4.85], [9.975, 8.872, 5.984], [3.846, 9.067, 2.727], [7.98, 3.836, 6.475], [3.235, 1.632, 2.531], [7.413, 1.051, 1.631], [3.809, 0.74, 4.725], [0.893, 9.167, 2.987], [8.777, 10.138, 3.101], [5.041, 6.668, 9.168], [10.098, 10.677, 0.345], [6.256, 10.331, 4.141], [0.77, 5.337, 9.78], [4.604, 5.716, 1.085], [7.175, 9.826, 6.719], [9.68, 10.29, 8.344], [3.862, 3.842, 3.914], [1.27, 4.601, 7.004], [4.498, 0.261, 10.658], [0.288, 8.061, 9.822], [3.131, 4.83, 9.309], [0.089, 6.715, 7.724], [6.045, 4.058, 8.345], [6.835, 8.525, 1.909], [9.534, 5.434, 0.944], [6.907, 3.873, 0.179], [4.266, 3.084, 10.659], [9.314, 2.714, 10.562], [0.602, 1.033, 3.16], [9.557, 8.266, 1.235], [8.993, 1.892, 8.172], [6.36, 1.478, 7.232], [1.569, 2.737, 5.018], [8.884, 6.227, 6.015], [0.975, 1.787, 7.654], [1.41, 10.283, 9.14], [4.633, 6.721, 3.34], [3.729, 0.23, 7.401], [4.8, 8.782, 5.583], [6.882, 1.526, 9.713], [3.855, 2.995, 6.434], [3.491, 5.93, 6.663], [1.464, 10.566, 5.276]]}}, "run_times": ["melt and quench on the learned potential PET-MAD-S 1.6, 6 runs (98 to 101 atoms): 3,828 to 4,053 s each on 4 vCPUs (Intel Xeon).", "r²SCAN+rVV10 relaxation in VASP, 6 runs (98 to 101 atoms): 263 to 586 s each on 16 vCPUs (AMD EPYC, Intel Xeon).", "r²SCAN response to a field in VASP, 4 runs (98 to 101 atoms): 822 to 1,062 s each on 16 vCPUs (Intel Xeon).", "r²SCAN+rVV10 force constants in VASP, 4 runs (98 to 101 atoms): 561 to 976 s each on 16 vCPUs (AMD EPYC, Intel Xeon).", "r²SCAN+rVV10 elastic constants in VASP, 6 runs (98 to 101 atoms): 730 to 1,190 s each on 16 vCPUs (Intel Xeon).", "HSE06 levels in VASP, 4 runs (98 to 101 atoms): 156 to 300 s each on 16 vCPUs (AMD EPYC, Intel Xeon).", "r²SCAN optical spectrum in VASP, 4 runs (98 to 101 atoms): 431 to 806 s each on 16 vCPUs (AMD EPYC, Intel Xeon)."]}